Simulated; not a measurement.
{"formula": "Pb0.745Sn0.255S", "space_group": "Fm-3m", "property": "random alloy", "of": {"alloy": "Pb1-xSnxS", "x": 0.255}, "method": {"name": "r²SCAN+rVV10 on a special quasirandom cell of 110 atoms, at 0 K and without the entropy of mixing; the gap is HSE06's without spin–orbit coupling, self-consistent on one k-point, plus what a dense mesh adds in the end members, and with degenerate band edges averaged", "program": "The DFT code, and icet 4.0 for the arrangement", "known_error": "In our tests on 56 compounds of Tl, Pb or Bi, HSE06 without spin–orbit coupling missed the measured gap by 0.5 eV on average, and was usually too wide."}, "notes": ["The distances are means over each shared site's 6 nearest atoms.", "The formation energy is relative to fcc Pb, grey Sn and orthorhombic S₈."], "caution": "Some of these results are doubtful; see the notes after them.", "structure": {"cell": {"a": 5.915}, "sites": [[{"Pb": 0.745, "Sn": 0.255}, "4a", 0, 0, 0], ["S", "4b", 0.5, 0.5, 0.5]], "relaxed_in": "r²SCAN+rVV10", "starting_structure": "one between the relaxed PbS and SnS, both begun in the structure of PbS, which is a measured one from the Crystallography Open Database"}, "values": {"band_gap_eV": 0.61, "band_gap_with_spin_orbit_eV": null, "gap_type": "direct", "valence_top_at": "L", "conduction_bottom_at": "L", "bowing_at_this_x_eV": null, "end_members_gaps_in_this_structure_eV": {"PbS": 0.8}, "mixing_energy_meV_per_atom": 2.8, "interaction_parameter_eV_per_shared_site": 0.029, "formation_energy_eV_per_atom": -0.607, "density_g_per_cm3": 6.96, "volume_Å3_per_atom": 25.87, "volume_above_vegards_law_percent": 0.8, "mean_nearest_neighbour_distances_Å": {"Pb–S": 2.97, "Sn–S": 2.93}}, "ground_state": {"method": "r²SCAN+rVV10", "program": "dft", "energy_above_hull_meV_per_atom": 26}, "notes_on_the_results": {"notes": ["The gap with spin–orbit coupling has no value, since the coupling was calculated in r²SCAN+rVV10, whose gap is too small here, beside the coupling's strength in these elements, for its change to be carried over safely to HSE06.", "The bowing has no value, since SnS has no gap without exact exchange, and in HSE06 its bands may come closer than the 0.12 eV at the points that were read, or be inverted.", "By a learned potential, SnS would distort in this structure and gain 39 meV per atom. Its energy and volume leave that out, while the alloy's cell was free to distort, so the mixing energy may be too low, and the departure from Vegard's law may be the distortion's.", "Among measured and predicted phases the hull is of PbSnS2 (Pmc2_1) and PbS (Fm-3m), and lies 23 meV per atom below the end members in this structure, from which the mixing energy is taken.", "The structure is the supercell's average, in PbS's symmetry, and the atoms lie up to 0.20 Å from its sites. A learned potential took the relaxation's first steps, and DFT finished it."]}, "run_times": {"this_property": ["r²SCAN+rVV10 single point, 3 runs (2 atoms): from 3 s (6×6×6 k-mesh) to 8 s (440 k-points) on 4 vCPUs, summing to 16 s.", "r²SCAN+rVV10 relaxation, 2 runs (2 atoms): 5 s (7×7×7 k-mesh, 5 steps) and 5 s (9×9×9 k-mesh, 4 steps) on 4 vCPUs (Intel Xeon 6975P-C).", "r²SCAN+rVV10 single point with band energies, 4 runs (2 atoms): from 3 s (432 k-points, bands at 12 k-points) to 9 s (432 k-points, bands at 97 k-points) on 4 vCPUs, summing to 25 s.", "r²SCAN+rVV10+SOC single point with band energies, 4 runs (2 atoms): from 3 s (6×6×6 k-mesh, bands at 7 k-points) to 10 s (55 k-points, bands at 2 k-points) on 4 vCPUs, summing to 27 s.", "The learned potential PET-MAD, first guess at the structure, which DFT may not use (2 atoms): 11 s on 4 vCPUs (AMD EPYC).", "r²SCAN+rVV10 single point, 3 runs (2 atoms): from 4 s (9×9×9 k-mesh) to 7 s (440 k-points) on 4 vCPUs (Intel Xeon), summing to 17 s.", "r²SCAN+rVV10 relaxation (2 atoms, 7×7×7 k-mesh, 5 steps): 12 s on 4 vCPUs (Intel Xeon).", "r²SCAN+rVV10 relaxation (110 atoms, 2×2×2 k-mesh, 9 steps): 8.4 min on 16 vCPUs (Intel Xeon).", "r²SCAN+rVV10 single point with band energies, 6 runs (2 atoms, 432 k-points): from 6 s (bands at 98 k-points) to 11 s (bands at 470 k-points) on 4 vCPUs (Intel Xeon), summing to 43 s.", "r²SCAN+rVV10 single point with band energies (110 atoms, 1 k-point, bands at 4 k-points): 35 s on 16 vCPUs (Intel Xeon).", "The learned potential PET-MAD, relaxations of the shaken end members, with the choice of their supercell (110 atoms): 3.4 min on 4 vCPUs (AMD EPYC).", "HSE06 single point with band energies, 4 runs (2 atoms, bands at 2 k-points): from 7 s (55 k-points) to 15 s (7×7×7 k-mesh) on 16 vCPUs (Intel Xeon), summing to 44 s.", "icet and the learned potential PET-MAD, search for a special quasirandom structure, and its relaxation to start DFT from (110 atoms): 97 s on 4 vCPUs (AMD EPYC).", "HSE06 single point with unfolded bands (110 atoms, 1 k-point, bands at 1 k-point): 31 min on 32 vCPUs (Intel Xeon).", "r²SCAN+rVV10+SOC single point with band energies (110 atoms, 1 k-point, bands at 1 k-point): 4.1 min on 16 vCPUs (Intel Xeon).", "Together these used 21 vCPU-hours.", "Of these, the runs added for a random alloy's supercell (methods run: r²SCAN+rVV10, a learned potential, HSE06, r²SCAN+rVV10+SOC) used 21 vCPU-hours.", "A calculation may also rest on runs that weren't added for it.", "Its runs, timed or not, include those on its pure end members."]}}